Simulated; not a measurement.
{"formula": "C22H16CoN14S2", "space_group": "P-1", "property": "effective masses", "method": {"name": "r²SCAN+rVV10 without spin–orbit coupling or phonons, as the bare bands' conductivity masses, averaged over each edge's carriers at 300 K", "program": "The DFT code and BoltzTraP2 26.3.1", "known_error": "We have no test on magnets or on bands as narrow as its electrons' and holes', whose masses depend strongly on the functional, and whose real carriers often hop as small polarons."}, "notes": ["A carrier's mass is the harmonic mean over directions.", "The distance to the next band is the least at one k-point, among the states within 0.1 eV of the edge.", "A density-of-states mass is that of one band with both spins which would hold as many carriers.", "The moments are held in their order, which a real crystal may have lost at 300 K. Another order, even of nearly the same energy, can halve or double a heavy mass.", "Values are capped at 50 mₑ. A heavier mass is only rough, and the interpolation's noise can make it far too light.", "Coordinates of k are in the reciprocal axes of the conventional cell.", "The remaining notes are on the crystal's structure and ground state.", "Without a U, the gap in r²SCAN+rVV10 of a compound with moments on an open d shell can be several times too narrow.", "r²SCAN+rVV10 can choose the wrong magnetic order, or give one to a crystal that really has none."], "caution": "Some of these results are doubtful; see the notes after them.", "structure": {"cell": {"a": 6.929, "b": 9.441, "c": 9.761, "alpha": 90.39, "beta": 76.61, "gamma": 67.24}, "sites": [["Co", "1a", 0, 0, 0], ["C", "2i", 0.1004, 0.2203, 0.7786], ["C", "2i", 0.1223, 0.5882, 0.6772], ["C", "2i", 0.1661, 0.6679, 0.5631], ["C", "2i", 0.1953, 0.3649, 0.897], ["C", "2i", 0.1842, 0.4294, 0.6527], ["C", "2i", 0.2094, 0.9897, 0.2621], ["C", "2i", 0.2724, 0.5912, 0.4284], ["C", "2i", 0.2808, 0.3508, 0.5178], ["C", "2i", 0.3266, 0.4332, 0.4069], ["C", "2i", 0.3975, 0.7924, 0.7609], ["C", "2i", 0.4553, 0.4162, 0.1454], ["N", "2i", 0.102, 0.1727, 0.9046], ["N", "2i", 0.1132, 0.0093, 0.1746], ["N", "2i", 0.1637, 0.2639, 0.9798], ["N", "2i", 0.155, 0.3443, 0.7696], ["N", "2i", 0.2981, 0.8146, 0.8956], ["N", "2i", 0.3919, 0.6826, 0.9558], ["N", "2i", 0.4447, 0.3531, 0.2709], ["H", "2i", 0.0384, 0.6493, 0.7824], ["H", "2i", 0.0602, 0.1713, 0.6946], ["H", "2i", 0.1198, 0.7913, 0.5789], ["H", "2i", 0.2473, 0.4536, 0.9218], ["H", "2i", 0.3173, 0.6543, 0.3431], ["H", "2i", 0.3217, 0.2281, 0.4996], ["H", "2i", 0.3592, 0.8741, 0.6846], ["H", "2i", 0.3532, 0.5328, 0.1324], ["S", "2i", 0.3362, 0.9631, 0.387]], "relaxed_in": "r²SCAN+rVV10", "starting_structure": "a measured one from the Crystallography Open Database"}, "values": {"electron_mass_mₑ": 22, "electron_masses_by_direction_mₑ": {"along a": 10, "at 12° from [1−1−1]": 41, "at 8° from [01−1]": "over 50"}, "electron_density_of_states_mass_mₑ": 7.8, "effective_density_of_conduction_states_at_300_K_per_cm3": 5.5e+20, "conduction_bottom_at": "zone-boundary point k = (0.5, 0.5, 0)", "distance_to_the_next_conduction_band_of_its_spin_eV": 0.7, "distance_to_the_conduction_bottom_of_the_other_spin_eV": 0.73, "hole_mass_mₑ": 30, "hole_masses_by_direction_mₑ": {"at 9° from [101]": 13, "at 4° from [11−1]": "over 50", "at 18° from [1−1−1]": "over 50"}, "hole_density_of_states_mass_mₑ": 7.5, "effective_density_of_valence_states_at_300_K_per_cm3": 5.2e+20, "valence_top_at": "zone-boundary point k = (0.5, 0, 0)", "distance_to_the_next_valence_band_of_its_spin_eV": 0.12, "distance_to_the_valence_top_of_the_other_spin_eV": 0.62}, "ground_state": {"method": "r²SCAN+rVV10", "program": "dft", "energy_above_hull_meV_per_atom": 266, "magnetic_order": "ferromagnetic", "kind_of_order_is_decided_in_this_method": false}, "notes_on_the_results": {"notes": ["Electrons, whose edge lies at the zone-boundary point k = (0.5, 0.5, 0): 10.2 mₑ along a, 41.0 at 12° from [1−1−1] and 84 at 8° from [01−1], with a harmonic mean of 22.3. Their density-of-states mass, that of one band with both spins which would hold as many carriers as all their valleys do, is 7.81 mₑ. At the edge's own wavevector, the next band of its spin lies 0.76 eV higher. Among the states within 0.1 eV of the edge, that vertical distance falls to about 0.70 eV. The other spin's edge lies about 0.73 eV higher.", "Holes, whose edge lies at the zone-boundary point k = (0.5, 0, 0): 12.6 mₑ at 9° from [101], 85 at 4° from [11−1] and 110 at 18° from [1−1−1], with a harmonic mean of 30.0. Their density-of-states mass, that of one band with both spins which would hold as many carriers as all their valleys do, is 7.51 mₑ. At the edge's own wavevector, the next band of its spin lies 0.17 eV lower. Among the states within 0.1 eV of the edge, that vertical distance falls to about 0.12 eV. The other spin's edge lies about 0.62 eV lower.", "HSE06 puts the conduction bottom at zone-boundary point k = (0, 0.5, −0.5), so the electrons' masses may differ from these.", "The gap of these bands, 1.42 eV, is well under HSE06's, 3.46, but HSE06 can overstate the gaps of such compounds, so either may be the nearer.", "The remaining notes are on the crystal's structure and ground state.", "Its volume ends 5% smaller than in the measured structure from which it began. The calculation leaves out thermal and zero-point expansion.", "The magnetic order is undecided, since the lowest states are too close to rank with confidence.", "The gap depends on the order: in r²SCAN+rVV10 and on the same k-points, another state, with opposed spins and no net moment, has a gap that is 0.05 eV wider."]}, "run_times": {"this_property": ["r²SCAN+rVV10 single point with band energies, 5 runs (55 atoms, 90 k-points, spin-polarised): from 68 s (bands at 1 k-point) to 3.0 min (bands at 320 k-points) on 16 vCPUs (AMD EPYC), summing to 10 min.", "BoltzTraP2, band interpolation and Boltzmann transport (55 atoms, 3 bands, 206 irreducible k-points): 2 s on 4 vCPUs (AMD EPYC).", "Together these used 2.8 vCPU-hours."]}}